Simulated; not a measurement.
{"formula": "BaGdO2", "space_group": "R-3m", "property": "band gap", "method": {"name": "HSE06, without phonons or spin–orbit coupling", "program": "dft", "known_error": "In our tests HSE06 left no gap in two magnets that are measured to have one of about 1 eV or more."}, "notes": ["The calculation keeps the crystal's symmetry, so it could miss a gap that needs orbitals or charges to order, or atoms to pair.", "The remaining notes are on the crystal's structure and ground state.", "Without a U, r²SCAN can turn an insulating oxide or halide with moments into a metal.", "r²SCAN can choose the wrong magnetic order in a metal."], "values": {"band_gap_eV": 0.0}, "structure": {"cell": {"a": 3.581, "c": 18.751}, "sites": [["Ba", "3a", 0, 0, 0], ["Gd", "3b", 0, 0, 0.5], ["O", "6c", 0, 0, 0.2296]], "relaxed_in": "r²SCAN", "starting_structure": "a calculated one from the Alexandria database"}, "ground_state": {"method": "r²SCAN", "program": "dft", "energy_above_hull_meV_per_atom": 90, "band_gap_eV": 0.0, "magnetic_order": "antiferromagnetic"}, "run_times": {"this_property": ["HSE06 single point with band energies, 2 runs (8 atoms, 120 k-points, bands at 8 k-points, spin-polarised): 4.6 to 5.7 min each on 16 vCPUs (AMD EPYC).", "PBEsol+U single point, 2 runs (8 atoms, 16 k-points, spin-polarised): 5 to 6 s each on 4 vCPUs (Intel Xeon).", "PBEsol+U search for the lowest filling of the orbitals (8 atoms, 16 k-points, spin-polarised, light settings): 5 s on 4 vCPUs (Intel Xeon 6975P-C).", "Together these used 2.8 vCPU-hours."]}}